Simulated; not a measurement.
{"formula": "WSb2O6", "space_group": "P-1", "property": "point defect", "of": {"defect": "F on O's site", "site": ["O", "2i", 0.2659, 0.4031, 0.813]}, "method": {"name": "r²SCAN supercell at one k-point, searched from several starting structures in PBEsol, corrected for its size, and set against HSE06's band edges", "program": "VASP 6.6.1, with our DFT code for the band edges and the permittivity, and pydefect 0.10.1 for the correction"}, "notes": ["Charges from +1 to −1 were calculated, in a supercell of 72 atoms whose images lie 10.0 Å apart. There, at one mean-value k-point, away from Γ, VASP relaxed twelve defect structures with PBEsol, and then, with r²SCAN, the best at each charge that the defect held. A relaxation stops, often at its first step in the second functional, once it is predicted to gain under 4 meV more in the first or 8 meV in the second, and that gain is counted. One that runs out of steps may have up to 50 meV left. The size correction (after Kumagai and Oba) uses a static permittivity of 19 to 76 by axis. Of three sites it is on the one that is lowest at a charge of +1, by 0.13 and 0.17 eV in PBEsol. Its other charges were started only there, and on another site its levels may differ. Of the twelve sites that O has, only three were calculated.", "Only the nearest neighbours are listed, so longer bonds may be left out. In such a compound of W, HSE06's gap may be too wide as well as too narrow, and the levels' depths err with it. The edges' error also passes into the formation energies of charged states, and of those with a shallow or localised carrier.", "The remaining notes are on the crystal's structure and ground state.", "The gap in r²SCAN is typically 20 to 30% too narrow, by our tests."], "caution": "Some of these results are doubtful; see the notes after them.", "values": {"host_band_gap_eV": 2.44, "stable_charges": [1, 0], "further_charges_may_be_stable": true, "transition_levels": [{"charges": "+1/0", "above_valence_band_eV": 2.43, "below_conduction_band_eV": 0.01, "kind": "shallow donor"}], "formation_energy_with_fermi_level_at_valence_band_top_eV": {"+1": -1.96, "0": 0.47}, "formation_energy_with_fermi_level_in_mid_gap_eV": -0.74, "growth_for_these_energies": {"favours_the_defect": "most", "chemical_potentials_from_elements_at_0_K_eV": {"F": -3.33, "O": -2.41}, "in_equilibrium_with": ["elemental Sb", "solid W₉O₂₆ (structure by analogy)", "solid Sb₃O₂F₅ from the Materials Project"]}}, "structure": {"cell": {"a": 7.471, "b": 7.501, "c": 10.252, "alpha": 70.81, "beta": 71.17, "gamma": 83.31}, "sites": [["W", "2i", 0.2277, 0.2714, 0.0107], ["W", "2i", 0.2681, 0.7734, -0.0002], ["Sb", "2i", 0.0683, 0.1255, 0.671], ["Sb", "2i", 0.1279, 0.5683, 0.6682], ["Sb", "2i", 0.3787, 0.9235, 0.3335], ["Sb", "2i", 0.425, 0.374, 0.3319], ["O", "2i", 0.0246, 0.7439, 0.9432], ["O", "2i", 0.0895, 0.7337, 0.1866], ["O", "2i", 0.1241, 0.8023, 0.434], ["O", "2i", 0.1942, 0.3774, 0.5635], ["O", "2i", 0.2424, 0.0895, 0.1852], ["O", "2i", 0.2504, 0.4747, 0.0599], ["O", "2i", 0.2453, 0.0253, 0.9435], ["O", "2i", 0.2659, 0.4031, 0.813], ["O", "2i", 0.3079, 0.1173, 0.4354], ["O", "2i", 0.3833, 0.69, 0.5626], ["O", "2i", 0.4011, 0.7576, 0.8147], ["O", "2i", 0.4749, 0.7541, 0.0577]], "relaxed_in": "r²SCAN", "starting_structure": "a calculated one from the Materials Cloud three-dimensional crystals database, as copied in the data set Massive Atomic Diversity"}, "ground_state": {"method": "r²SCAN", "program": "our DFT code", "energy_above_hull_meV_per_atom": 0, "magnetic_order": "none"}, "notes_on_the_results": {"notes": ["Aligned by the mean electrostatic potential, HSE06's valence-band top lies 0.42 eV below r²SCAN's, and its conduction-band bottom 0.30 eV above r²SCAN's, whose gap is 1.72 eV with the supercell's settings. These values leave out spin–orbit coupling, which narrows the ground state's gap by 0.02 eV. Unless it is said below, a deep level stays put while those edges move, so its depth changes by that edge's shift.", "The level (+1/0) is shallow: no deeper state of its electron was found by a search that began in PBEsol, and a hydrogen-like model with a calculated band mass of 0.77 free-electron masses binds it by roughly 0.011 eV.", "At a charge of +1, it has 1 W at 2.06 Å and 1 Sb at 2.33 Å, where O had 1 W at 1.88 Å and 1 Sb at 2.07 Å.", "At a charge of −1 the extra electrons spread widely from each of the search's usual starting structures that settled in PBEsol, whose conduction band lies too low. So four distorted starting structures were relaxed again at a k-point where that band lies 0.60 eV higher. None gave a settled structure with those electrons localised in the gap. A DX centre isn't ruled out.", "F₂ and O₂ are taken as no richer than at 1000 K and 1 bar, and all else is at 0 K. With the Fermi level less than 1.96 eV above the valence-band top its energy is below zero, so it would form until it had pushed the Fermi level back."], "on_the_method": {"known_error": "Twenty donors' levels were 0.15 eV from measured ones on average, but the seven deeper than 0.1 eV were 0.4 off and the worst 1.4; formation energies were 0.5 eV off for Schottky and Frenkel pairs, nearly all in halides, and a like calculation of neutral oxygen vacancies was 0.8 eV off."}}, "run_times": {"this_property": ["Our DFT code, r²SCAN single point (36 atoms, 18 k-points): 23 s on 4 vCPUs (Intel Xeon 6975P-C).", "Our DFT code, HSE06 single point (36 atoms, 18 k-points): 93 s on 32 vCPUs (AMD EPYC).", "Our DFT code, r²SCAN single point with band energies (36 atoms, 45 k-points, bands at 4 k-points): 56 s on 4 vCPUs (Intel Xeon 6975P-C).", "Our DFT code, r²SCAN DFPT Γ-point phonons, permittivity and Born charges with their ground state (36 atoms, 40 k-points, further k-points of its own for the field's response): 6.6 min on 16 vCPUs (AMD EPYC).", "Our DFT code, r²SCAN DFPT Γ-point phonons with their ground state (36 atoms, 140 k-points): 23 min on 16 vCPUs (AMD EPYC).", "pydefect, finite-size charge corrections, 12 runs: 2 to 3 s each on 4 vCPUs, summing to 28 s.", "Its runs, timed or not, include those on the perfect crystal, and any on an element, but not those behind its hull of competing phases."]}}